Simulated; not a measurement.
{"defect": "interstitial C", "place": "0.4 Å into the Si from interface 1, the (001) interface of Si₀.₇₅Ge₀.₂₅ under Si", "stack": "Si₀.₇₅Ge₀.₂₅ on Si(001)", "series": ["an interstitial at one place by the interface (at atom Si125) in a stack of Si₀.₇₅Ge₀.₂₅ on Si(001), by its element", "interstitial C in a stack of Si₀.₇₅Ge₀.₂₅ on Si(001), by its depth at interface 1, the (001) interface of Si₀.₇₅Ge₀.₂₅ under Si"], "model": "The clean cell has 240 atoms and is 12.2 × 12.2 Å in the plane. It repeats 17 Å of Si₀.₇₅Ge₀.₂₅ and 16 Å of Si, with no vacuum. The cell is a coherent (001) superlattice of 17 Å of Si₀.₇₅Ge₀.₂₅ and 16 Å of Si, with Si's r²SCAN lattice constant in the plane (a = 5.444 Å). The Si₀.₇₅Ge₀.₂₅ is compressed by 0.9%. The alloy is quasi-random, with nearly its mean composition in each plane, and its band edges are those of a small cell that was chosen to match larger random ones'. It was built from the ideal lattices, and r²SCAN relaxed its atoms and, with the alloy ordered, its period.", "method": "Plane-wave PAW DFT in our DFT code, with waves that fade out about a cutoff of 510 eV and end at 561, the one k-point (¼, ¼, ¼) and 0.01 eV of Gaussian smearing. The meta-GGA r²SCAN and the screened hybrid HSE06 each relaxed all the atoms, at a fixed lattice. The learned potential PET-MAD, which knows no charge, relaxed 70 starts near this site and proposed 29 forms. Rough neutral single points, and then the relaxed states' orbitals, suggested which charges could be stable with the Fermi level between about -0.3 and 1.1 eV on HSE06's scale below. No charge past ±4 was tried, nor past ±2 in a cell that differs from the clean one only by an O atom or an added H. r²SCAN relaxed the likeliest forms, and some that were built by rule, with the charge +2, +1, 0, −1 or −2. In each charge that it held, it also relaxed any new form among the lowest two that another learned potential found from those forms and 32 or more distortions. That search had two rounds, whose starts and forms are counted together, repeats included. The second had more and other distortions, and handed up to twice as many forms to r²SCAN. HSE06 relaxed the lowest of them and further starts, with the charge +2, +1, 0, −1 or −2. Each charge's lowest state was then solved again, in every functional, with a free spin and a search for lower electronic states. A charge counts only if it stays at the defect. Its periodic images are removed by this study's own solution of Komsa and Pasquarello's model, with a Gaussian charge and a fitted dipole between layers of calculated permittivity, lined up at the far atoms. As a check, HSE06 relaxed each state again in a cell of twice the area, without that search. A layer's band edges are calculated apart, in the same functional on a k-mesh, and lined up by the potential at its inner atoms. They are the bulk material's, and lack a thin layer's confinement, though a monolayer's are those of the lone sheet. A crystal's have r²SCAN's shift from spin–orbit coupling, which nothing else has, and a glass's lie in the tails of its bands. No energy has vibrations or temperature.", "known_errors": "Against 10 measured levels of dangling bonds at Si and SiC under SiO₂, HSE06 was 0.58 eV off on average (28% of the gap). That failed our check, as it did no better between like cases than predicting no change. On Si its +1/0 levels were on average 0.31 eV too low (28%), and its 0/−1 levels 0.13 eV too high (12%). On SiC those of a C adatom over a second-layer C, which may not be the measured centre, were 2.01 eV too high (62%). Against 46 measured levels of main-group defects in bulk crystals, placed in the middle of such stacks' channels, HSE06 gave a value for 43, and was 0.13 eV off on average (7% of the gap). That missed our marks, but beat predicting no change between like cases. Against 24 measured levels of transition metals placed likewise, HSE06 was 0.18 eV off on average (13% of the gap). That passed our check. Against 7 measured valence offsets of heterojunctions, HSE06 was 0.12 eV off on average (23% of their size). That missed our marks, but beat predicting no change between like cases. HSE06's isotropic hyperfine couplings were a median of 22% from 9 measured ones. That missed our marks, but beat predicting no change between like cases. This stack's HSE06 barrier for holes from Si₀.₇₅Ge₀.₂₅ into Si, as a mean over its interfaces, is 0.04 eV (21%) over the median of 4 laboratories' measurements. A 4×4 k-mesh moved r²SCAN's formation energies of seven defects by up to 0.03 eV (about 1%) in a stack on Si that is 12 Å wide, and a Si vacancy's by 0.18 eV (about 5%) in one of 11 Å. The search for forms had one round unless the method says two, and it can miss a lower one, above all in a glass. After one round, a harder search put some charge over 0.1 eV lower in r²SCAN in 18 of 70 random defects, by 0.55 eV on average (19% of those formation energies) and up to 1.3. After two, a third round did so in 8 of 50 others, by 0.47 eV on average (23% of those formation energies) and up to 1.0. A state with fewer than two unpaired electrons had our DFT code's light search for lower electronic states, and its standard one lowered none of 180 such states. In 139 defects, VASP's r²SCAN levels on the same structures differed by 0.02 eV on average (0.8% of the first layer's HSE06 gap).", "notes": ["In HSE06's charge −2 the defect's rebonding has left Ge105 short of a bond, about 5 Å away and 1.9 Å into the Si₀.₇₅Ge₀.₂₅ from interface 1, the (001) interface of Si₀.₇₅Ge₀.₂₅ under Si. A carrier on such an atom counts as staying at the defect, but the place given and the model of the images don't follow it there. ", "In charge −2 it lies 2.0 Å into the Si from interface 1, the (001) interface of Si₀.₇₅Ge₀.₂₅ under Si.", "At a level outside the gap of Si₀.₇₅Ge₀.₂₅, one of the two charges would in time give its carrier to those bands. It stays at the defect here, since this thin cell's gap is wider or its own atoms hold it."], "conventions": "Edges, levels and orbitals count from each functional's own valence edge of Si₀.₇₅Ge₀.₂₅, where that layer comes nearest to the defect. A formation energy has the Fermi level there, and exchanges atoms with graphite. A solid element has its r²SCAN structure, a dense k-mesh, and no spin unless it's Cr, Mn, Fe, Co or Ni. Atoms keep their numbers in the clean stack. The near atoms' places count from the defect's centre, with z across the layers. Each is at its periodic image nearest that, so a bond may cross the cell's edge. An IAO charge is an atom's charge in our DFT code's intrinsic atomic orbitals. A distortion includes any shift of whole layers against each other, which so small a cell can exaggerate.", "band_edges_eV": {"HSE06": {"Si₀.₇₅Ge₀.₂₅": {"valence": 0.0, "conduction": 0.91}, "Si": {"valence": -0.26, "conduction": 0.86}}, "HISS": {"Si₀.₇₅Ge₀.₂₅": {"valence": 0.0, "conduction": 1.17}, "Si": {"valence": -0.28, "conduction": 1.12}}, "TASK": {"Si₀.₇₅Ge₀.₂₅": {"valence": 0.0, "conduction": 0.83}, "Si": {"valence": -0.25, "conduction": 0.75}}, "r²SCAN": {"Si₀.₇₅Ge₀.₂₅": {"valence": 0.0, "conduction": 0.57}, "Si": {"valence": -0.24, "conduction": 0.52}}, "G₀W₀ from HSE06, in the bulk crystal, on HSE06's scale, with no like correction to the defect's levels": {"known_error": "G₀W₀'s edges aren't shown to be better than the hybrids'. It has no vertex terms or vibrations, its gap of Si is 1.41 eV, or 26% over the 1.12 measured at room temperature, and a start from r²SCAN made seven crystals' gaps 6 to 15% narrower.", "Si₀.₇₅Ge₀.₂₅": {"valence": -0.55, "conduction": 0.62}, "Si": {"valence": -0.81, "conduction": 0.6}}}, "lowest held charges as the Fermi level rises through the gap of Si₀.₇₅Ge₀.₂₅": {"HSE06": ["+1", "0", "−1"], "HISS": ["+1", "0", "−1"], "TASK": ["0", "−1"], "r²SCAN": ["0", "−1"]}, "charge_transition_levels": [{"charges": "+1/0", "eV": {"HSE06": 0.03, "HISS": 0.2, "TASK": -0.19, "r²SCAN": -0.14}, "against Si₀.₇₅Ge₀.₂₅": {"in the gap": ["HSE06", "HISS"], "under the valence edge": ["TASK", "r²SCAN"]}, "in_HSE06": {"both_charges_can_be_the_lowest": true, "mass_weighted_distortion_angstrom_root_u": 0.9, "from the edges of Si₀.₇₅Ge₀.₂₅, eV": {"over_valence": 0.03, "under_conduction": 0.88}, "from the edges of Si, eV": {"over_valence": 0.29, "under_conduction": 0.83}, "at the fixed atoms of charge +1": {"vertical_level_eV": 0.14, "relaxation_energy_eV": 0.11}, "at the fixed atoms of charge 0": {"vertical_level_eV": -0.07, "relaxation_energy_eV": 0.1}, "eV in a cell of twice the area": 0.03}}, {"charges": "0/−1", "eV": {"HSE06": 0.72, "HISS": 0.96, "TASK": 0.59, "r²SCAN": 0.43}, "against Si₀.₇₅Ge₀.₂₅": {"in the gap": ["HSE06", "HISS", "TASK", "r²SCAN"]}, "in_HSE06": {"both_charges_can_be_the_lowest": true, "mass_weighted_distortion_angstrom_root_u": 1.5, "from the edges of Si₀.₇₅Ge₀.₂₅, eV": {"over_valence": 0.72, "under_conduction": 0.19}, "from the edges of Si, eV": {"over_valence": 0.99, "under_conduction": 0.14}, "at the fixed atoms of charge 0": {"vertical_level_eV": 0.77, "relaxation_energy_eV": 0.05}, "at the fixed atoms of charge −1": {"vertical_level_eV": 0.59, "relaxation_energy_eV": 0.14}, "eV in a cell of twice the area": 0.74}}, {"charges": "−1/−2", "eV": {"HSE06": 1.11, "HISS": 1.49, "TASK": 1.05, "r²SCAN": 0.86}, "against Si₀.₇₅Ge₀.₂₅": {"over the conduction edge": ["HSE06", "HISS", "TASK", "r²SCAN"]}, "in_HSE06": {"both_charges_can_be_the_lowest": true, "mass_weighted_distortion_angstrom_root_u": 13.0, "note": "The two charges differ in their bonds, so the distortion and any relaxation energy include that rebonding, which may have a barrier.", "from the edges of Si₀.₇₅Ge₀.₂₅, eV": {"over_valence": 1.11, "under_conduction": -0.19}, "from the edges of Si, eV": {"over_valence": 1.37, "under_conduction": -0.24}, "at the fixed atoms of charge −2": {"vertical_level_eV": 0.67, "relaxation_energy_eV": 0.44}, "eV in a cell of twice the area": 1.11}}], "U = E(q+1) + E(q−1) − 2E(q), in eV, by q": {"0": {"HSE06": 0.69, "HISS": 0.75, "TASK": 0.78, "r²SCAN": 0.57}, "−1": {"HSE06": 0.38, "HISS": 0.53, "TASK": 0.46, "r²SCAN": 0.43}}, "charge_states": [{"charge": "+1", "formation_energy_eV": {"HSE06": 3.62, "HISS": 3.58, "r²SCAN": 3.62}, "in_HSE06": {"net_spin_moment_mu_B": 1, "atoms": [{"atom": "C241", "bonds_angstrom": {"Si116": 1.766, "Si126": 1.854, "Si125": 1.855}, "bond_angles_degrees": [107.9, 108.0, 144.2], "iao_charge": -0.85}, {"atom": "Si116", "bonds_angstrom": {"C241": 1.766, "Si110": 2.283, "Si101": 2.289}, "bond_angles_degrees": [111.9, 113.4, 134.7], "iao_charge": 0.57, "iao_charge_in_the_clean_stack": 0.0}, {"atom": "Si125", "bonds_angstrom": {"C241": 1.855, "Si131": 2.34, "Si140": 2.345, "Si115": 2.452}, "bond_angles_degrees": [102.8, 103.8, 106.0, 107.0, 115.5, 122.4], "iao_charge": 0.32, "iao_charge_in_the_clean_stack": 0.0}, {"atom": "Si126", "bonds_angstrom": {"C241": 1.854, "Si133": 2.342, "Si136": 2.344, "Si113": 2.448}, "bond_angles_degrees": [103.5, 103.6, 105.7, 106.5, 115.7, 122.5], "iao_charge": 0.32, "iao_charge_in_the_clean_stack": 0.0}], "new_bonds_angstrom": {"Si116–C241": 1.77, "Si125–C241": 1.85, "Si126–C241": 1.85}, "broken_bonds_angstrom": {"Si116–Si125": 2.93, "Si116–Si126": 2.93}, "largest_move_of_a_host_atom_angstrom": {"within 5 Å": 0.73, "beyond": 0.11}, "hirshfeld_spins": {"C241": 0.45}, "hyperfine_couplings_MHz": [{"atom": "C241", "isotope": "C-13", "isotropic": 60.2, "principal_values": [8.5, 8.7, 163.3]}, {"atom": "Si101", "isotope": "Si-29", "isotropic": -30.9, "principal_values": [-44.2, -24.6, -23.9]}, {"atom": "Si110", "isotope": "Si-29", "isotropic": -29.5, "principal_values": [-43.0, -23.1, -22.5]}, {"atom": "Si116", "isotope": "Si-29", "isotropic": 41.4, "principal_values": [40.3, 41.4, 42.5]}], "localised_orbitals": [{"eV": 0.24, "spin": "down", "filling": 0.0, "share_on_the_near_atoms": 0.71, "largest_shares": {"C241": 0.35}}, {"eV": 0.45, "spin": "up", "filling": 0.0, "share_on_the_near_atoms": 0.56, "largest_shares": {"Si116": 0.31}}, {"eV": 0.46, "spin": "down", "filling": 0.0, "share_on_the_near_atoms": 0.56, "largest_shares": {"Si116": 0.31}}], "included_correction_for_periodic_images_eV": 0.04, "near_atoms_angstrom": {"C241": [0.0, -0.01, -0.04], "Si116": [0.01, -0.04, -1.8], "Si126": [1.68, 0.55, 0.53], "Si125": [-1.67, -0.56, 0.53], "Si140": [-1.19, -2.49, 1.76], "Si136": [1.22, 2.48, 1.77], "Si131": [-2.46, 1.26, 1.78], "Si133": [2.47, -1.28, 1.76], "Si101": [-0.66, 1.96, -2.7], "Si110": [0.65, -2.05, -2.67], "Si141": [-0.61, 1.85, 3.1], "Si150": [0.63, -1.86, 3.1], "Si113": [3.47, 1.12, -1.03], "Si115": [-3.47, -1.13, -1.03], "Ge111": [-1.22, 3.6, -1.04], "Si112": [1.25, -3.66, -1.06], "Si130": [-0.56, -4.26, 0.34]}}, "change of HSE06's formation energy in a cell of twice the area, eV": 0.0, "higher_forms_without_the_electronic_search": {"r²SCAN": [{"eV_higher": 0.06, "net_spin_moment_mu_B": 1, "new_bonds_angstrom": {"Si125–C241": 1.77, "Si131–C241": 1.85, "Si140–C241": 1.85}, "broken_bonds_angstrom": {"Si125–Si131": 2.88, "Si125–Si140": 2.96}}, {"eV_higher": 0.11, "net_spin_moment_mu_B": 1, "new_bonds_angstrom": {"Si125–C241": 1.85, "Si130–C241": 1.85, "Si140–C241": 1.76}, "broken_bonds_angstrom": {"Si125–Si140": 2.92, "Si130–Si140": 2.89}}, {"eV_higher": 0.76, "net_spin_moment_mu_B": 1, "new_bonds_angstrom": {"Si115–C241": 1.93, "Si116–C241": 1.99, "Si125–C241": 1.85, "Si131–C241": 1.99}, "broken_bonds_angstrom": {"Si115–Si125": 3.45}}]}}, {"charge": "0", "formation_energy_eV": {"HSE06": 3.65, "HISS": 3.79, "r²SCAN": 3.48}, "in_HSE06": {"net_spin_moment_mu_B": 0, "atoms": [{"atom": "C241", "bonds_angstrom": {"Si116": 1.731, "Si126": 1.809, "Si125": 1.81}, "bond_angles_degrees": [107.3, 107.3, 145.4], "iao_charge": -1.15}, {"atom": "Si116", "bonds_angstrom": {"C241": 1.731, "Si110": 2.286, "Si101": 2.292}, "bond_angles_degrees": [114.1, 115.9, 130.0], "iao_charge": 0.63, "iao_charge_in_the_clean_stack": 0.0}, {"atom": "Si125", "bonds_angstrom": {"C241": 1.81, "Si140": 2.329, "Si131": 2.331, "Si115": 2.457}, "bond_angles_degrees": [104.2, 104.2, 104.6, 105.7, 115.3, 123.4], "iao_charge": 0.38, "iao_charge_in_the_clean_stack": 0.0}, {"atom": "Si126", "bonds_angstrom": {"C241": 1.809, "Si136": 2.329, "Si133": 2.331, "Si113": 2.454}, "bond_angles_degrees": [104.0, 104.4, 104.8, 105.2, 115.5, 123.5], "iao_charge": 0.38, "iao_charge_in_the_clean_stack": 0.0}], "new_bonds_angstrom": {"Si116–C241": 1.73, "Si125–C241": 1.81, "Si126–C241": 1.81}, "broken_bonds_angstrom": {"Si116–Si125": 2.85, "Si116–Si126": 2.85}, "largest_move_of_a_host_atom_angstrom": {"within 5 Å": 0.65, "beyond": 0.12}, "localised_orbitals": [{"eV": -0.14, "spin": "both", "filling": 1.0, "share_on_the_near_atoms": 0.68, "largest_shares": {"C241": 0.31}}], "included_correction_for_periodic_images_eV": -0.01, "near_atoms_angstrom": {"C241": [0.0, 0.0, 0.0], "Si116": [0.01, -0.04, -1.73], "Si126": [1.64, 0.54, 0.54], "Si125": [-1.63, -0.56, 0.54], "Si131": [-2.47, 1.23, 1.77], "Si133": [2.48, -1.26, 1.75], "Si140": [-1.22, -2.5, 1.76], "Si136": [1.25, 2.48, 1.77], "Si101": [-0.64, 1.93, -2.71], "Si110": [0.63, -2.02, -2.68], "Si141": [-0.61, 1.85, 3.08], "Si150": [0.63, -1.86, 3.08], "Si113": [3.45, 1.12, -1.01], "Si115": [-3.45, -1.13, -1.01], "Ge111": [-1.2, 3.57, -1.05], "Si112": [1.24, -3.64, -1.07], "Si130": [-0.56, -4.25, 0.34]}}, "change of HSE06's formation energy in a cell of twice the area, eV": 0.0, "higher_forms_without_the_electronic_search": {"r²SCAN": [{"eV_higher": 0.06, "net_spin_moment_mu_B": 0, "new_bonds_angstrom": {"Si126–C241": 1.73, "Si133–C241": 1.81, "Si136–C241": 1.81}, "broken_bonds_angstrom": {"Si126–Si133": 2.81, "Si126–Si136": 2.9}}, {"eV_higher": 0.12, "net_spin_moment_mu_B": 0, "new_bonds_angstrom": {"Si125–C241": 1.81, "Si131–C241": 1.73, "Si141–C241": 1.81}, "broken_bonds_angstrom": {"Si125–Si131": 2.84, "Si131–Si141": 2.83}}, {"eV_higher": 0.15, "net_spin_moment_mu_B": 0, "new_bonds_angstrom": {"Si116–C241": 1.81, "Si125–C241": 1.73, "Si140–C241": 1.81}, "broken_bonds_angstrom": {"Si116–Si125": 2.82, "Si125–Si140": 2.87}}, {"eV_higher": 0.63, "net_spin_moment_mu_B": 0, "new_bonds_angstrom": {"Si115–C241": 1.93, "Si116–C241": 1.99, "Si125–C241": 1.87, "Si131–C241": 1.99}, "broken_bonds_angstrom": {"Si115–Si125": 3.48}}]}}, {"charge": "−1", "formation_energy_eV": {"HSE06": 4.37, "HISS": 4.74, "r²SCAN": 3.91}, "in_HSE06": {"net_spin_moment_mu_B": 1, "atoms": [{"atom": "C241", "bonds_angstrom": {"Si116": 1.764, "Si126": 1.796, "Si125": 1.801}, "bond_angles_degrees": [100.1, 114.9, 145.0], "iao_charge": -1.14}, {"atom": "Si116", "bonds_angstrom": {"C241": 1.764, "Si110": 2.276, "Si101": 2.277}, "bond_angles_degrees": [112.8, 113.8, 129.5], "iao_charge": 0.34, "iao_charge_in_the_clean_stack": 0.0}, {"atom": "Si125", "bonds_angstrom": {"C241": 1.801, "Si131": 2.327, "Si140": 2.329, "Si115": 2.441}, "bond_angles_degrees": [104.3, 105.0, 105.4, 105.5, 115.5, 121.7], "iao_charge": 0.39, "iao_charge_in_the_clean_stack": 0.0}, {"atom": "Si126", "bonds_angstrom": {"C241": 1.796, "Si133": 2.332, "Si136": 2.333, "Si113": 2.434}, "bond_angles_degrees": [104.1, 104.6, 104.7, 104.9, 114.3, 124.8], "iao_charge": 0.39, "iao_charge_in_the_clean_stack": 0.0}], "new_bonds_angstrom": {"Si116–C241": 1.76, "Si125–C241": 1.8, "Si126–C241": 1.8}, "broken_bonds_angstrom": {"Si116–Si125": 2.73, "Si116–Si126": 3.0}, "largest_move_of_a_host_atom_angstrom": {"within 5 Å": 0.72, "beyond": 0.13}, "hirshfeld_spins": {"Si116": 0.34}, "hyperfine_couplings_MHz": [{"atom": "Si116", "isotope": "Si-29", "isotropic": -120.4, "principal_values": [-215.5, -73.0, -72.6]}, {"atom": "Si128", "isotope": "Si-29", "isotropic": -68.2, "principal_values": [-75.3, -64.8, -64.6]}, {"atom": "Si115", "isotope": "Si-29", "isotropic": -58.9, "principal_values": [-62.4, -59.7, -54.7]}, {"atom": "Si125", "isotope": "Si-29", "isotropic": -47.4, "principal_values": [-48.6, -46.9, -46.6]}], "localised_orbitals": [{"eV": 0.21, "spin": "up", "filling": 1.0, "share_on_the_near_atoms": 0.7, "largest_shares": {"C241": 0.34}}, {"eV": 0.22, "spin": "down", "filling": 1.0, "share_on_the_near_atoms": 0.71, "largest_shares": {"C241": 0.34}}, {"eV": 0.57, "spin": "up", "filling": 1.0, "share_on_the_near_atoms": 0.57, "largest_shares": {"Si116": 0.3}}], "included_correction_for_periodic_images_eV": 0.04, "near_atoms_angstrom": {"C241": [0.0, -0.01, -0.01], "Si116": [-0.23, -0.11, -1.75], "Si126": [1.63, 0.53, 0.51], "Si125": [-1.62, -0.54, 0.56], "Si136": [1.25, 2.47, 1.76], "Si133": [2.48, -1.25, 1.75], "Si140": [-1.22, -2.49, 1.77], "Si131": [-2.48, 1.24, 1.78], "Si101": [-0.65, 1.91, -2.71], "Si110": [0.64, -2.0, -2.68], "Si141": [-0.61, 1.85, 3.08], "Si150": [0.63, -1.86, 3.08], "Si115": [-3.4, -1.11, -1.01], "Si113": [3.45, 1.12, -1.01], "Ge111": [-1.2, 3.56, -1.06], "Si112": [1.24, -3.63, -1.08], "Si130": [-0.56, -4.24, 0.33]}}, "change of HSE06's formation energy in a cell of twice the area, eV": 0.01, "higher_forms_without_the_electronic_search": {"HSE06": [{"eV_higher": 0.14, "net_spin_moment_mu_B": 1, "new_bonds_angstrom": {"Si125–C241": 1.8, "Si131–C241": 1.76, "Si141–C241": 1.79}, "broken_bonds_angstrom": {"Si125–Si131": 2.69, "Si131–Si141": 3.02}}], "r²SCAN": [{"eV_higher": 0.11, "net_spin_moment_mu_B": 1, "new_bonds_angstrom": {"Si125–C241": 1.8, "Si130–C241": 1.8, "Si140–C241": 1.76}, "broken_bonds_angstrom": {"Si125–Si140": 3.0, "Si130–Si140": 2.71}}, {"eV_higher": 0.15, "net_spin_moment_mu_B": 1, "new_bonds_angstrom": {"Si125–C241": 1.8, "Si131–C241": 1.76, "Si141–C241": 1.8}, "broken_bonds_angstrom": {"Si125–Si131": 2.68, "Si131–Si141": 3.02}}, {"eV_higher": 0.2, "net_spin_moment_mu_B": 1, "new_bonds_angstrom": {"Si116–C241": 1.8, "Si125–C241": 1.76, "Si140–C241": 1.8}, "broken_bonds_angstrom": {"Si116–Si125": 2.83, "Si125–Si140": 2.89}}, {"eV_higher": 0.65, "net_spin_moment_mu_B": 1, "new_bonds_angstrom": {"Si115–C241": 1.91, "Si116–C241": 1.97, "Si125–C241": 1.9, "Si131–C241": 1.96}, "broken_bonds_angstrom": {"Si115–Si125": 3.43}}]}}, {"charge": "−2", "formation_energy_eV": {"HSE06": 5.48, "HISS": 6.23, "r²SCAN": 4.77}, "in_HSE06": {"net_spin_moment_mu_B": 0, "atoms": [{"atom": "C241", "bonds_angstrom": {"Si141": 1.787, "Si131": 1.798, "Si125": 1.799}, "bond_angles_degrees": [94.2, 124.5, 141.3], "iao_charge": -1.13}, {"atom": "Ge105", "bonds_angstrom": {"Si100": 2.42, "Si95": 2.43, "Ge120": 2.473}, "bond_angles_degrees": [101.5, 101.6, 101.9], "iao_charge": -0.22, "iao_charge_in_the_clean_stack": -0.07}, {"atom": "Si115", "bonds_angstrom": {"Si128": 2.354, "Si108": 2.354, "Si125": 2.388, "Si131": 2.549}, "bond_angles_degrees": [64.4, 99.5, 100.9, 110.2, 124.3, 124.8], "iao_charge": -0.04, "iao_charge_in_the_clean_stack": 0.02}, {"atom": "Si131", "bonds_angstrom": {"C241": 1.798, "Si129": 2.303, "Si148": 2.311, "Si115": 2.549}, "bond_angles_degrees": [97.7, 106.9, 108.0, 108.9, 109.7, 122.6], "iao_charge": 0.27, "iao_charge_in_the_clean_stack": 0.0}, {"atom": "Si141", "bonds_angstrom": {"C241": 1.787, "Si136": 2.335, "Si156": 2.336, "Si151": 2.439}, "bond_angles_degrees": [103.8, 104.2, 104.9, 105.0, 112.5, 126.5], "iao_charge": 0.39, "iao_charge_in_the_clean_stack": 0.0}], "new_bonds_angstrom": {"Si115–Si131": 2.55, "Si125–C241": 1.8, "Si131–C241": 1.8, "Si141–C241": 1.79}, "broken_bonds_angstrom": {"Ge105–Si115": 2.78, "Si131–Si141": 3.17}, "largest_move_of_a_host_atom_angstrom": {"within 5 Å": 0.91, "beyond": 0.32}, "localised_orbitals": [{"eV": 0.59, "spin": "both", "filling": 1.0, "share_on_the_near_atoms": 0.7, "largest_shares": {"C241": 0.33}}, {"eV": 0.68, "spin": "both", "filling": 1.0, "share_on_the_near_atoms": 0.43, "largest_shares": {"Si131": 0.13, "Ge105": 0.12, "Si115": 0.09, "Si125": 0.05}}], "included_correction_for_periodic_images_eV": 0.16, "near_atoms_angstrom": {"Si116": [0.13, -0.08, -1.16], "Si125": [-1.42, -0.64, 0.48], "Si126": [1.88, 0.57, 0.26], "C241": [-1.52, 0.72, 1.65], "Si101": [-0.6, 1.76, -2.44], "Si133": [2.38, -1.27, 1.65], "Si136": [1.31, 2.38, 1.65], "Si110": [0.64, -1.91, -2.49], "Si140": [-1.13, -2.59, 1.67], "Si141": [-0.53, 1.6, 2.85], "Si131": [-3.22, 1.13, 1.24], "Si150": [0.61, -1.9, 3.06], "Si115": [-3.58, -0.66, -0.54], "Ge111": [-1.23, 3.6, -1.02], "Si113": [3.69, 1.19, -1.07], "Si112": [1.26, -3.69, -1.08], "Si130": [-0.52, -4.36, 0.3], "Si156": [0.06, -0.05, 4.41], "Si129": [-3.22, 3.21, 0.25], "Si100": [-1.22, -2.46, -3.82], "Ge105": [-3.07, -2.76, -2.29], "Si108": [-4.21, 0.66, -2.38], "Si148": [-4.5, 0.62, 3.09], "Ge120": [-2.41, -4.83, -1.09], "Si151": [-1.24, 3.49, 4.22], "Si128": [-5.47, -1.73, 0.37], "Si95": [-4.8, -3.59, -3.77]}}, "change of HSE06's formation energy in a cell of twice the area, eV": 0.02, "higher_forms_without_the_electronic_search": {"r²SCAN": [{"eV_higher": 0.08, "net_spin_moment_mu_B": 0, "new_bonds_angstrom": {"Si116–C241": 1.8, "Si125–C241": 1.77, "Si140–C241": 1.8}, "broken_bonds_angstrom": {"Si116–Si125": 3.07}}]}}], "HSE06's levels beyond that range, without the electronic search, eV": {"+2/+1": -0.59}, "agreement_of_the_functionals": {"formation_energies_of_one_sign": "4 of 4"}, "run_times": ["r²SCAN relaxation in our DFT code (240 atoms): 38 s on 16 vCPUs (AMD EPYC).", "search of the defect's forms with the learned potential PET-MAD, 2 runs (241 atoms): 323 to 414 s each on 16 vCPUs (AMD EPYC).", "r²SCAN single point with a search for lower states in our DFT code (240 atoms): 121 s on 16 vCPUs (AMD EPYC).", "r²SCAN rough single points on the proposed forms in our DFT code, 7 runs (241 atoms): 86 to 205 s each on 16 vCPUs (AMD EPYC 9755, Intel Xeon 6975P-C).", "r²SCAN relaxation in our DFT code, 44 runs (240 to 241 atoms): 10 to 46 s each on one H100.", "relaxations with a learned potential, and not DFT, 7 runs (241 atoms): 6 to 13 s each on one shared H100.", "r²SCAN single point with a search for lower states in our DFT code, 4 runs (241 atoms): 12 to 23 s each on one H100.", "HSE06 relaxation in our DFT code, 2 runs (240 to 480 atoms): 15 to 34 s each on one H200.", "HSE06 single point with a search for lower states in our DFT code (240 atoms): 36 s on one H200.", "HSE06 relaxation in our DFT code, 10 runs (241 to 481 atoms): 19 to 80 s each on one H100.", "HSE06 single point with a search for lower states in our DFT code, 9 runs (241 atoms): 41 to 56 s each on one H100.", "HISS single point with a search for lower states in our DFT code, 4 runs (241 atoms): 54 to 60 s each on one H100.", "HISS single point with a search for lower states in our DFT code (240 atoms): 59 s on one H200.", "TASK single point with a search for lower states in our DFT code, 4 runs (241 atoms): 12 to 18 s each on one H100.", "TASK single point with a search for lower states in our DFT code (240 atoms): 140 s on 16 vCPUs (AMD EPYC)."]}